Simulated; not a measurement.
{"formula": "Tl2MnSnCl6", "space_group": "R-3", "property": "relaxed structure and formation energy", "method": {"name": "r²SCAN+U+rVV10 (U = 1.7 eV on Mn)", "program": "our DFT code", "known_error": "On oxides and halides with a U in our tests, it missed measured formation enthalpies by 0.03 eV per atom and volumes by 2% on average. Its competing phases and elements may have used any of our builds. Put on one zero, their energies agreed within 0.13 meV per atom in nine of ten, but about one magnetic run in fifty ended in another state."}, "notes": ["A learned potential took the relaxation's first steps, and DFT finished it. No distortion of lower symmetry was looked for, except any that an order of spins or orbitals brings, so the crystal may be unstable against one.", "The values with spin–orbit coupling rest on a further run, with no atom moved and the spins started along c. All the others leave it out. In our tests on six compounds, our DFT code and VASP differed by 0.01 eV per atom on average in the coupling's effect on the formation energy.", "The hull is built from a list of measured and predicted phases of these elements, in the same method. Most of those were relaxed by a learned potential and then loosely by DFT, which in a few left the potential's cell as it was.", "The energies of the metals with a U, and of O₂, F₂ and Cl₂, each have a shift that is fitted to measured formation enthalpies.", "The formation energy is relative to hcp Tl, Mn's fitted energy, grey Sn and Cl₂'s fitted energy.", "Our list of phases has no other structure of this formula, so none was compared.", "Its gap is called direct or indirect in the zone of the magnetic cell, which is twice as large as the crystal's primitive cell and folds its bands.", "In our tests on five chlorides and bromides, the gap in r²SCAN with a U was up to 1.5 eV too narrow.", "With spin–orbit coupling a gap in r²SCAN+U+rVV10 is usually too narrow, so it needn't be nearer the real one than the gap without.", "r²SCAN+U+rVV10 can choose the wrong magnetic order, or give one to a crystal that really has none."], "values": {"formation_energy_eV_per_atom": -1.283, "energy_above_hull_meV_per_atom": 42, "band_gap_eV": 2.76, "gap_is_direct": false, "least_direct_gap_eV": 2.86, "density_g_per_cm3": 4.73, "volume_Å3_per_atom": 27.89, "magnetic_order": "antiferromagnetic", "kind_of_order_is_decided_in_this_method": true, "net_moment_μB_per_formula_unit": 0.0, "formation_energy_with_spin_orbit_eV_per_atom": -1.241, "band_gap_with_spin_orbit_eV": 2.63, "dimensions_of_bonding": 3, "is_polar": false, "nearest_neighbours_Å": {"Mn–Cl": 2.52, "Sn–Cl": 2.8, "Tl–Cl": 3.18}, "neighbours": {"Tl": "6 Cl (3 at 3.18 and 3 at 3.40 Å) [3 more Cl at 3.87 Å]", "Mn": "6 Cl at 2.52 Å [MnCl₆ octahedron]", "Sn": "6 Cl at 2.80 Å [SnCl₆ octahedron, angles 84 to 96°]", "Cl": "1 Mn at 2.52 Å, 1 Sn at 2.80 Å (Mn–Cl–Sn 155°) and 2 Tl at 3.18 and 3.40 Å"}, "lowest_mixture_of_other_formulas": [{"formula": "TlMnCl3", "space_group": "Pnma", "share_of_atoms": 0.5, "formation_energy_eV_per_atom": -1.48, "structure_is_from": "the Materials Project"}, {"formula": "TlSn2Cl5", "space_group": "I4/mcm", "share_of_atoms": 0.32, "formation_energy_eV_per_atom": -1.169, "structure_is_by_analogy": true}, {"formula": "Tl3SnCl5", "space_group": "P4_1", "share_of_atoms": 0.18, "formation_energy_eV_per_atom": -1.167, "structure_is_by_analogy": true}], "energy_above_that_mixture_meV_per_atom": 42}, "structure": {"cell": {"a": 7.49, "c": 17.22}, "sites": [["Tl", "6c", 0, 0, 0.2401], ["Mn", "3a", 0, 0, 0], ["Sn", "3b", 0, 0, 0.5], ["Cl", "18f", 0.0263, 0.437, 0.7499]], "relaxed_in": "r²SCAN+U+rVV10 (U = 1.7 eV on Mn)", "before_relaxation": {"source": "a calculated one from the Alexandria database", "space_group": "R-3", "cell": {"a": 7.546, "c": 17.806}, "sites": [["Tl", "6c", 0, 0, 0.2336], ["Mn", "3a", 0, 0, 0], ["Sn", "3b", 0, 0, 0.5], ["Cl", "18f", 0.0269, 0.4422, 0.7487]]}}, "notes_on_the_results": {"notes": ["Through its 6 Cl, Tl shares a face with 1 Mn, edges with 3 Tl and 3 Sn, and corners with 3 Mn. Through its 6 Cl, Mn shares faces with 2 Tl, and corners with 6 Tl and 6 Sn. Through its 6 Cl, Sn shares edges with 6 Tl, and corners with 6 Mn.", "Occupations of the d shells' natural orbitals, out of 1 for each spin, with U = 1.7 eV on Mn: Mn, majority 1.00 × 3, 0.99 × 2 and minority 0.10 × 2, 0.03 × 3."]}, "run_times": {"relaxation_and_ground_state": ["The learned potential PET-OMat, first guess at the structure, which DFT may not use (10 atoms): 11 s on 4 vCPUs (AMD EPYC).", "Our DFT code, r²SCAN+U+rVV10 single point, 4 runs (spin-polarised): from 9 s (10 atoms, 3×3×3 k-mesh, light settings) to 16 s (10 atoms, 50 k-points) on 4 vCPUs (Intel Xeon), summing to 47 s.", "Our DFT code, r²SCAN+U+rVV10 single point, 2 runs (20 atoms, 16 k-points, spin-polarised, light settings): 6 to 17 s each on 16 vCPUs (Intel Xeon).", "Our DFT code, r²SCAN+U+rVV10 relaxation, 4 runs (spin-polarised): from 14 s (10 atoms, 50 k-points, 7 steps) to 41 s (20 atoms, 108 k-points, 2 steps) on 16 vCPUs (Intel Xeon), summing to 88 s.", "Our DFT code, r²SCAN+U+rVV10 relaxation (20 atoms, 90 k-points, spin-polarised, 2 steps): 6.0 min on 32 vCPUs (Intel Xeon).", "Our DFT code, r²SCAN+U+rVV10 single point (20 atoms, 90 k-points, spin-polarised): 4.2 min on 16 vCPUs (Intel Xeon).", "Our DFT code, r²SCAN+U+rVV10 single point with band energies, 4 runs (20 atoms, spin-polarised): from 16 s (18 k-points, bands at 11 k-points) to 90 s (108 k-points, bands at 89 k-points) on 16 vCPUs (Intel Xeon), summing to 2.9 min.", "Our DFT code, r²SCAN+U+rVV10+SOC single point with band energies, 2 runs (20 atoms, 18 k-points): 38 s (bands at 11 k-points) and 39 s (with a search for the band edges over many further k-points) on 16 vCPUs (Intel Xeon).", "Together these used 6.0 vCPU-hours."]}}